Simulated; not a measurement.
{"molecule": "SnMe2(tBu)", "what": "The cross section and rate for the ionisation of (tert-butyl)dimethyltin by electrons, with its polarisability, in the gas", "formula": "C6H15Sn", "ligands": {"Me": "methyl", "tBu": "tert-butyl"}, "about": "Each species is calculated as one molecule in vacuum, in its lowest form found. Molecules are chosen to fill series, and some have never been made.", "series": ["The ions of MMe2(tBu), in the gas", "The ions of Sn(tBu)X2, in the gas", "The ions of SnMe2X, in the gas", "The ions of SnMeₙ(tBu), in the gas"], "method": {"structure": "The lowest form found of the neutral, a doublet, from starts that the learned potential OrbMol-v2 proposed. It was relaxed in ωB97X-D3(BJ), in PySCF.", "cross_section": "The binary-encounter-Bethe (BEB) model of Kim and Rudd (Phys. Rev. A 50, 3954), a formula with no fitted constant, on the binding and kinetic energies of Hartree–Fock orbitals from PySCF 2.15.1. Those are in def2-TZVP. The level with the largest share (94%) of the orbital that ωB97X-D3(BJ)'s ion lacks is moved to ωB97M-V's vertical ionisation energy, as is any that lies above that, and the others keep Hartree–Fock's energies, which are often too deep. The rates depend strongly on those levels, so they're rougher than the peak. It's the total over all the ions that a collision gives, but leaves out excitation followed by autoionisation. Orbitals of like energies are listed together. Atoms beyond Ne have that basis uncontracted, and SBKJC core potentials, after Huo and Kim (Chem. Phys. Lett. 319, 576). Ionisation from those cores is left out.", "on_G₀W₀'s_levels": "The same sum, on ωB97X-D3(BJ)'s orbitals in that basis, with their binding energies from PySCF's G₀W₀ (density-fitted, by analytic continuation), and with no level moved. Each estimates a band of the photoelectron spectrum, without spin–orbit coupling, though beyond about 20 eV a real band often breaks up into satellites. Levels that DFT puts deeper than 40 eV only keep DFT's energies, and are marked so. A level's make-up is Löwdin's, in the free atoms' orbitals. Each spin has levels of its own, which only roughly stand for the ion's multiplets.", "dipole_and_polarisability": "ωB97M-V without its VV10 term, in PySCF, with all electrons in x2c-TZVPPall and diffuse functions. The polarisability is the electronic part alone, from the dipole in small static fields."}, "checks_against_measurements": ["On 13 measured peak cross sections of main-group molecules (etchants, CO2 and halides of Si, Ga, Ge and Sn), BEB on Hartree–Fock's levels is off by a mean of 1.54 Å² (20.6%), and it misses the limits that were set beforehand (20% in values, 50% in their differences, and 85% of those with the right sign). Its mean signed error is -9.8%, and its largest is 3.71 Å². Its differences between related molecules are 38% off, and 10 of the 11 that are clearly not zero have the right sign. On those 13, BEB on G₀W₀'s levels is off by 22.7%, and misses the limits too. On 7 more (alcohols, oxides of nitrogen and C2H2), which are too few to judge, the two are off by 12.5% and 20.6%, or 16.1% and 19.5% with a rough value for SiMe4.", "The rates, and the cross sections away from the peak, aren't checked.", "On 240 measured photoelectron bands up to 20 eV, of 50 small closed-shell molecules with no metal (matched in order), G₀W₀ is off by a mean of 0.24 eV (1.6%) and at most 1.0 eV, which passes the limit of 3% that was set beforehand. On 58 measured first bands of closed shells, many with heavy atoms, G₀W₀ is off by a mean of 0.15 eV (1.3%) and at most 0.5 eV, which passes the limit of 3% that was set beforehand. Radicals' aren't checked.", "On 16 measured polarisabilities (of hydrides, halides, three metallocenes and OsO4), ωB97M-V is off by a mean of 0.31 Å³ (3.6%), which passes the limit of 6% that was set beforehand, as do its trends. It had no case like this one, so this counts as unchecked."], "vertical_ionisation_energy_eV": {"ωB97M-V": 6.99, "PBE0-D3(BJ)": 6.93, "r²SCAN-D4": 6.97, "B2GP-PLYP-D3(BJ)": 6.93, "CCSD(T)": 7.0}, "Hartree–Fock_orbitals_[binding_eV,kinetic_eV,electrons]": [[7.8, 16.6, 1, "moved to the ionisation energy"], [9.2, 27.4, 1], [9.7, 27.6, 1], [10.3, 25.0, 1], [10.7, 25.5, 1], [12.7, 34.1, 4], [13.9, 28.4, 2], [14.2, 20.9, 1], [14.5, 26.7, 5], [14.7, 25.1, 5], [15.1, 24.0, 2], [15.3, 19.9, 1], [16.1, 25.6, 4], [17.2, 21.0, 2], [20.1, 33.1, 2], [24.8, 32.5, 3], [25.2, 33.6, 5], [29.2, 34.0, 2], [305.2, 436.0, 12]], "BEB_cross_section_Å²": {"8 eV": 0.233, "10 eV": 0.768, "12 eV": 1.67, "15 eV": 3.45, "20 eV": 8.28, "30 eV": 15.0, "50 eV": 20.2, "70 eV": 21.0, "100 eV": 20.1, "200 eV": 15.5, "500 eV": 8.9, "1000 eV": 5.35}, "its_peak": {"eV": 68, "Å²": 21.0}, "BEB_rate_coefficient_for_Maxwellian_electrons_m³_per_s": {"kT = 2 eV": {"value": 1e-15, "with_the_methods'_highest_and_lowest_ionisation_energies": [1e-15, 1.1e-15]}, "kT = 3 eV": {"value": 6e-15, "with_the_methods'_highest_and_lowest_ionisation_energies": [6e-15, 6.1e-15]}, "kT = 5 eV": {"value": 3.2e-14, "with_the_methods'_highest_and_lowest_ionisation_energies": [3.2e-14, 3.3e-14]}, "kT = 10 eV": {"value": 1.5e-13, "with_the_methods'_highest_and_lowest_ionisation_energies": [1.5e-13, 1.6e-13]}}, "on_G₀W₀'s_levels": {"G₀W₀_levels_[binding_eV,kinetic_eV,electrons,make-up]": [[7.3, 17.6, 1, "59% Sn 5p"], [8.8, 28.3, 1, "60% C 2p"], [9.2, 28.5, 1, "61% C 2p"], [9.8, 26.0, 1, "72% C 2p"], [10.1, 26.4, 1, "72% C 2p"], [11.8, 34.7, 4, "74% C 2p, 23% H 1s"], [13.1, 29.1, 2, "57% C 2p, 42% H 1s"], [13.5, 23.7, 1, "55% C 2p, 27% H 1s"], [13.6, 27.2, 6, "60% C 2p, 37% H 1s"], [13.9, 24.7, 5, "58% C 2p, 34% H 1s"], [14.1, 20.3, 1, "52% C 2p, 22% Sn 5s"], [14.1, 24.3, 1, "59% C 2p, 36% H 1s"], [15.0, 26.1, 4, "68% C 2p, 28% H 1s"], [15.8, 21.7, 2, "64% C 2p"], [18.0, 33.2, 2, "40% C 2p, 29% C 2s"], [21.8, 33.8, 3, "51% C 2s, 39% H 1s"], [22.2, 33.9, 5, "49% C 2s, 34% H 1s"], [25.1, 34.6, 2, "65% C 2s"], [279.3, 435.5, 12, "99% C 1s", "DFT's"]], "BEB_cross_section_Å²": {"8 eV": 0.135, "10 eV": 0.733, "12 eV": 1.77, "15 eV": 4.29, "20 eV": 9.88, "30 eV": 17.4, "50 eV": 22.7, "70 eV": 23.4, "100 eV": 22.2, "200 eV": 17.0, "500 eV": 9.7, "1000 eV": 5.81}, "its_peak": {"eV": 66, "Å²": 23.4}, "BEB_rate_coefficient_for_Maxwellian_electrons_m³_per_s": {"kT = 2 eV": 1.1e-15, "kT = 3 eV": 6.7e-15, "kT = 5 eV": 3.8e-14, "kT = 10 eV": 1.8e-13}, "agreement": "Its first level, at 7.32 eV, is 5% above ωB97M-V's vertical ionisation energy without its spin–orbit shift. Its peak is 12% above that on Hartree–Fock's levels, and its rate at kT = 3 eV is 12% above theirs."}, "in_ωB97M-V": {"dipole_moment_D": 0.28, "mean_polarisability_Å³": 18.6}, "atoms_in_ωB97X-D3(BJ)_Å": "Sn 0.000 0.000 0.000; C 0.999 -1.071 -1.584; H 0.458 -2.010 -1.785; H 2.031 -1.320 -1.296; H 1.027 -0.477 -2.510; C -0.150 -1.361 1.667; H -0.785 -0.944 2.463; H -0.594 -2.309 1.323; H 0.843 -1.576 2.088; C -1.990 1.291 -1.946; C -2.038 0.431 -0.680; C -2.694 -0.922 -0.987; C -2.813 1.151 0.427; H -1.424 0.798 -2.754; H -1.522 2.271 -1.756; H -3.012 1.478 -2.326; H -2.155 -1.473 -1.776; H -2.741 -1.569 -0.095; H -3.732 -0.774 -1.341; H -2.847 0.558 1.356; H -2.366 2.129 0.668; H -3.859 1.331 0.113", "run_times": ["ωB97X-D3(BJ) relaxations of a neutral species, with its vibrations, and its single points in four functionals and with spin–orbit coupling, and its ions at that structure, its Hartree–Fock orbitals and its dipole in small fields, in PySCF (22 atoms): 1,147 s on 8 vCPUs (Intel Xeon).", "ωB97X-D3(BJ) single points of a neutral and its cation, with the neutral's Hartree–Fock orbitals and G0W0 levels, in PySCF (22 atoms): 346 s on 8 vCPUs (AMD EPYC)."]}